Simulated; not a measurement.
{"formula": "CrFe2Rh", "space_group": "Pmm2", "property": "orbital make-up of the electronic states", "method": {"name": "r²SCAN, with Löwdin's projections of the states", "program": "our DFT code", "known_error": "In our tests on 61 crystals, our DFT code and VASP agreed within 0.05 eV on a centre and 1 point on a share nine times in ten, but another choice of orbitals often changes a share by 10 to 60% of itself, and typically moves a centre by 0.1 eV, or by 0.3 for an early metal's d and 0.7 for a metal's p."}, "notes": ["Our DFT code projects the states on free atoms' orbitals, made orthogonal by Löwdin's method, and our own script averages over energy, so counts and shares are approximate.", "A shell's centre is the mean energy of the middle 80% of its filled states, over all its element's atoms, and its marks are the means around their 10% and 90% points. Its count includes its share of the bonds, so a formally empty shell has one too.", "Energies are from the Fermi level, and states are counted down to −12 eV, or −17 for Cr 3d. A shell may have gaps between its marks, so its centre is a mean and needn't be a level. Weight in a distant band can pull a mark far out, and the centre too.", "Densities of states are of both spins, and are converged to about 5%, except beside narrow peaks and in dips. Those at the Fermi level are averaged over about 0.1 eV, so beside a steep edge they take in its tail.", "The rest of the states lies in shells that aren't named, such as most elements' outer s, or in no orbital, as between the atoms. Most metals' empty p shells aren't projected on, so their neighbours' counts and shares take in part of that weight.", "The remaining notes are on the crystal's structure and ground state.", "r²SCAN puts the magnetic metals Cr, Fe and Co too low in energy beside many of their compounds, so one that has been made can seem unstable, most of all where that element is among its competing phases.", "r²SCAN can give a metal moments that are too large, or that the real one lacks, and can choose the wrong order."], "values": {"filled_shells": {"Cr 3d": {"electrons_per_atom": 5.0, "centre_eV": -2.46, "lower_mark_eV": -4.6, "upper_mark_eV": -0.6}, "Fe 3d": {"electrons_per_atom": 6.6, "centre_eV": -3.04, "lower_mark_eV": -4.9, "upper_mark_eV": -0.9}, "Rh 4d": {"electrons_per_atom": 8.4, "centre_eV": -3.04, "lower_mark_eV": -5.0, "upper_mark_eV": -1.0}}, "states_at_the_fermi_level_per_eV_per_atom": 0.89, "mean_states_per_eV_per_atom_in_ranges_from_the_fermi_level": {"−1.5 to 0 eV": 1.03, "−0.3 to 0 eV": 0.82, "0 to 0.3 eV": 0.84, "0 to 1.5 eV": 0.97}, "shares_at_the_fermi_level_percent": {"Fe 3d": 43, "Cr 3d": 26, "Rh 4d": 16, "the rest": 15}, "states_at_the_fermi_level_per_eV_per_atom_of_its_element": {"Cr 3d": 0.92, "Fe 3d": 0.77, "Rh 4d": 0.58}}, "structure": {"cell": {"a": 2.79, "b": 3.395, "c": 5.444}, "sites": [["Cr", "1a", 0, 0, 0], ["Fe", "1a", 0, 0, 0.4868], ["Fe", "1d", 0.5, 0.5, 0.2426], ["Rh", "1d", 0.5, 0.5, 0.7371]], "relaxed_in": "r²SCAN", "starting_structure": "a calculated one from the Alexandria database"}, "ground_state": {"method": "r²SCAN", "program": "our DFT code", "energy_above_hull_meV_per_atom": 167, "magnetic_order": "ferrimagnetic"}, "notes_on_the_results": {"notes": ["Within 1.5 eV of the Fermi level the density of states, per eV and atom and averaged over about 0.1 eV, is highest (1.37) at −1.05 eV. Within 1.5 eV of the Fermi level it is lowest (0.61) at +0.50 eV."]}, "run_times": {"this_property": ["Our DFT code, r²SCAN single point with density of states (4 atoms, 1,001 k-points, 5,244-point k-mesh for the density of states, spin-polarised): 83 s on 16 vCPUs (Intel Xeon)."]}}